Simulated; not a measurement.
{"formula": "BaPtSi", "space_group": "P2_13", "property": "surface energy and work function", "of": {"face": "(1 1 1)", "terminations": ["half a plane of Ba, with Pt at 0.74 Å beneath it as cut", "half a plane of Ba, with Si at 0.51 Å beneath it as cut"]}, "method": {"name": "r²SCAN on a slab", "program": "dft", "known_error": "In our r²SCAN tests, work functions were 0.2 eV too low on average and up to 0.7 (37 faces of 16 crystals), and five elements' mean surface energies within 21% of measurement; compounds' are untested."}, "notes": ["The surface stress is rough: in our test on one face of a metal, it went from 0.8 to 1.9 N/m with the mesh and the thickness.", "The cut leaves half of one plane on each side, and a face that ends in a whole plane can have very different values.", "The cut breaks 10.4 Ba–Pt (3.11 to 3.44 Å), 10.4 Ba–Si (3.35 to 3.53 Å) and 3.9 Pt–Si (2.39 Å) bonds per nm², for the two new faces together.", "The slab's two sides differ, so its energy and stress are their means, and any pair of numbers is in the order of the terminations.", "The slab is bare and stoichiometric. A learned potential (PET-OMat) chose its cut and starting positions, from which r²SCAN relaxed it, with its middle held. A reconstruction may have been missed, and no other thickness was tried.", "The values leave out spin–orbit coupling."], "structure": {"cell": {"a": 6.677}, "sites": [["Ba", "4a", 0.3634, 0.3634, 0.3634], ["Pt", "4a", 0.0944, 0.0944, 0.0944], ["Si", "4a", 0.6528, 0.6528, 0.6528]], "relaxed_in": "r²SCAN", "starting_structure": "a calculated one from the Materials Project", "slab": {"atoms": 72, "thickness_A": 11.6, "surface_cell": {"a": 9.44, "b": 16.36, "gamma": 90.0}}}, "values": {"mean_surface_energy_J_per_m2": 1.07, "work_function_eV": [3.32, 3.14], "mean_tensile_surface_stress_averaged_over_directions_N_per_m": 0.2, "outer_atoms_move_out_from_slab_middle_A": [{"Ba": -0.1}, {"Ba": 0.0}]}, "ground_state": {"method": "r²SCAN", "program": "dft", "energy_above_hull_meV_per_atom": 0, "magnetic_order": "none"}, "notes_on_the_results": {"notes": ["Another cut of this face gives 1.06 J/m², as the mean of its two sides."]}, "run_times": {"this_property": ["The learned potential PET-OMat, first guess at the structure, which DFT may not use (12 atoms): 10 s on 4 vCPUs (AMD EPYC).", "The learned potential PET-OMat, screening and relaxations of candidate slabs, 3 runs (at most 112 atoms): from 58 s (1 face) to 3.8 min (8 faces) on 16 vCPUs (AMD EPYC), summing to 6.3 min.", "r²SCAN relaxation in a fixed cell, 5 runs (cell with vacuum): from 33 s (36 atoms, 16 k-points, 5 steps) to 3.7 min (72 atoms, 12 k-points, 6 steps) on 16 vCPUs (AMD EPYC), summing to 7.0 min.", "r²SCAN single point, 8 runs: from 29 s (12 atoms, 810 k-points) to 3.2 min (72 atoms, 24 k-points, cell with vacuum) on 16 vCPUs (AMD EPYC), summing to 9.4 min.", "r²SCAN single point (12 atoms, 612 k-points): 3.8 min on 4 vCPUs (AMD EPYC).", "Together these used 6.3 vCPU-hours.", "These runs were for 5 cuts of its faces together."]}}